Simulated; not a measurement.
{"formula": "HfWMn2", "space_group": "P4/mmm", "property": "plasma frequency and Fermi velocity", "method": {"name": "r²SCAN", "program": "The DFT code and BoltzTraP2 26.3.1", "known_error": "In our tests on 28 metals, its plasma frequencies missed the measured ones by 13% in the median and were mostly too high, most of all in the magnets Fe and FeSn, at 1.7 and 2.6 times the measured."}, "notes": ["BoltzTraP2 interpolated the bands from 5456 irreducible k-points. The sums over the Fermi surface are at 300 K, without spin–orbit coupling. The plasma frequency is Drude's, unscreened. All electrons are taken to have one mean free path λ, which isn't calculated. Correlations that make electrons heavier are left out."], "values": {"plasma_frequency_eV": 4.31, "rms_fermi_velocity_1e5_m_per_s": 6.52, "resistivity_times_mean_free_path_1e-16_ohm_m2": 17.8, "lowest_plasma_frequency_eV": 4.3, "highest_plasma_frequency_eV": 4.31, "resistivity_times_mean_free_path_along_best_axis_1e-16_ohm_m2": 17.4, "resistivity_times_mean_free_path_along_worst_axis_1e-16_ohm_m2": 18.0}, "structure": {"cell": {"a": 3.04, "c": 6.173}, "sites": [["Hf", "1a", 0, 0, 0], ["W", "1b", 0, 0, 0.5], ["Mn", "2h", 0.5, 0.5, 0.2681]], "relaxed_in": "r²SCAN", "starting_structure": "a calculated one from the Alexandria database"}, "ground_state": {"method": "r²SCAN", "program": "dft", "energy_above_hull_meV_per_atom": 198, "magnetic_order": "none"}, "notes_on_the_results": {"notes": ["The plasma frequency is 4.31 eV in the ab plane and 4.30 along c, with a root mean square of 4.31. On their own k-mesh, these sums have 0.24 states per eV and atom at the Fermi level.", "The resistivity times λ is 18.0 × 10⁻¹⁶ Ω m² in the ab plane and 17.4 along c, with a harmonic mean of 17.8.", "The remaining notes are on the crystal's structure and ground state.", "Spin–orbit coupling takes the ground state's density of states at the Fermi level from 0.25 to 0.20 per eV per atom."]}, "run_times": {"this_property": ["r²SCAN single point with band energies, 7 runs (4 atoms, 810 k-points): from 12 s (bands at 126 k-points) to 29 s (bands at 792 k-points) on 4 vCPUs (Intel Xeon), summing to 2.2 min.", "r²SCAN single point with band energies, 3 runs (4 atoms, 810 k-points): from 12 s (bands at 2,048 k-points) to 28 s (bands at 2,728 k-points) on 16 vCPUs (Intel Xeon), summing to 60 s.", "BoltzTraP2, band interpolation and Boltzmann transport, 4 runs (4 atoms, 4 bands): from 5 s (126 irreducible k-points) to 29 s (2,048 irreducible k-points) on 4 vCPUs (AMD EPYC), summing to 46 s.", "BoltzTraP2, band interpolation and Boltzmann transport (4 atoms, 4 bands, 5,456 irreducible k-points): 1.9 min on 32 vCPUs (AMD EPYC).", "Together these used 89 vCPU-minutes."]}}